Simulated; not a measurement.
{"formula": "Rb5AgAs2", "space_group": "P6_3/mmc", "property": "Bader charges", "method": {"name": "r²SCAN+rVV10, with Bader's analysis of the density", "program": "our DFT code", "known_error": "In our tests on over 100 crystals, our DFT code's and VASP's mean charges of an element differed by 0.01 e in the median, and by about 0.3 e at most, in perchlorates, where our DFT code's match a calculation with all the electrons."}, "notes": ["A Bader charge is not an oxidation state: in a salt it's usually smaller, and in an alloy it also counts how the atoms share the space.", "Our own script averages the atoms' charges, and gives any maximum of the density on a bond between two like atoms of a non-metal or metalloid to those atoms."], "caution": "The crystal's structure or ground state is in some doubt; see the notes after the results.", "structure": {"cell": {"a": 5.965, "c": 19.767}, "sites": [["Rb", "2c", "1/3", "2/3", 0.25], ["Rb", "4e", 0, 0, 0.1462], ["Rb", "4f", "1/3", "2/3", 0.0501], ["Ag", "2d", "1/3", "2/3", 0.75], ["As", "4f", "1/3", "2/3", 0.6232]], "relaxed_in": "r²SCAN+rVV10", "starting_structure": "a calculated one, made by putting other elements into a structure from the Materials Project or the Crystallography Open Database and relaxing it with the learned potential PET-OMat"}, "values": {"mean_charges_e": {"Rb": 0.7, "Ag": -0.43, "As": -1.53}, "mean_basin_volumes_Å3": {"Rb": 32.7, "Ag": 33.9, "As": 51.7}}, "ground_state": {"method": "r²SCAN+rVV10", "program": "our DFT code", "energy_above_hull_meV_per_atom": 6, "magnetic_order": "none"}, "notes_on_the_results": {"notes": ["The remaining notes are on the crystal's structure and ground state.", "The crystal lies 6 meV per atom above another structure of this formula, one from Alexandria in space group R-3m.", "In r²SCAN+rVV10, a gap as narrow as this crystal's is often half the real one, or less."]}, "run_times": {"this_property": ["Our DFT code, r²SCAN+rVV10 single point with Bader charges (16 atoms, 98 k-points): 49 s on 4 vCPUs (Intel Xeon)."]}}